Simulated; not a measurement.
{"formula": "C32H32N2O4S4", "space_group": "P-1", "property": "orbital make-up of the electronic states", "method": {"name": "r²SCAN+rVV10, with Löwdin's projections of the states", "program": "our DFT code", "known_error": "In our tests on 61 crystals, our DFT code and VASP agreed within 0.05 eV on a centre and 1 point on a share nine times in ten, but another choice of orbitals often changes a share by 10 to 60% of itself, and typically moves a centre by 0.1 eV, or by 0.3 for an early metal's d and 0.7 for a metal's p."}, "notes": ["Our DFT code projects the states on free atoms' orbitals, made orthogonal by Löwdin's method, and our own script averages over energy, so counts and shares are approximate.", "A shell's centre is the mean energy of the middle 80% of its filled states, over all its element's atoms, and its marks are the means around their 10% and 90% points. Its count includes its share of the bonds, so a formally empty shell has one too.", "Energies are from the valence-band top, and states are counted down to −12 eV. A shell may have gaps between its marks, so its centre is a mean and needn't be a level. Weight in a distant band can pull a mark far out, and the centre too.", "The shares of the highest filled and the lowest empty state are means over any states that are degenerate with them. Those within 0.3 eV can differ, since a flatter band nearby can outweigh that state.", "The rest of the states lies in shells that aren't named, such as most elements' outer s, or in no orbital, as between the atoms."], "caution": "Some of these results are doubtful; see the notes after them.", "structure": {"cell": {"a": 5.03, "b": 5.376, "c": 27.312, "alpha": 92.12, "beta": 97.3, "gamma": 95.91}, "sites": [["C", "2i", -0.0483, 0.2835, 0.4415], ["C", "2i", -0.0645, 0.4377, 0.2395], ["C", "2i", 0.0736, 0.5278, 0.524], ["C", "2i", 0.2034, 0.2182, 0.721], ["C", "2i", 0.0264, 0.6974, 0.3101], ["C", "2i", 0.2292, 0.7179, 0.602], ["C", "2i", 0.2481, 0.9497, 0.9368], ["C", "2i", 0.1079, 0.4902, 0.2878], ["C", "2i", 0.3536, 0.2386, 0.8465], ["C", "2i", 0.1938, 0.7084, 0.9631], ["C", "2i", 0.3962, 0.5283, 0.6016], ["C", "2i", 0.4609, 0.3714, 0.8037], ["C", "2i", 0.577, 0.2044, 0.8885], ["C", "2i", 0.3191, 0.3877, 0.3152], ["C", "2i", 0.5164, 0.9675, 0.9161], ["C", "2i", 0.3982, 0.5235, 0.3601], ["H", "2i", 0.2335, 0.8074, 0.1269], ["H", "2i", 0.2446, 1.112, 0.9622], ["H", "2i", 0.2387, 0.8485, 0.6335], ["H", "2i", 0.0846, 0.9604, 0.9067], ["H", "2i", 0.0057, 0.7017, 0.9793], ["H", "2i", 0.0991, 0.1509, 0.4479], ["H", "2i", 0.1995, 0.3438, 0.8598], ["H", "2i", 0.254, 1.0558, 0.8322], ["H", "2i", 0.356, 0.6875, 0.9928], ["H", "2i", 0.5527, 0.5619, 0.8145], ["H", "2i", 0.1781, 0.5453, 0.9373], ["H", "2i", 0.3206, 1.045, 0.0537], ["H", "2i", 0.4836, 0.1961, 0.1092], ["H", "2i", 0.3881, 0.631, 0.0857], ["H", "2i", 0.6127, 0.267, 0.7895], ["H", "2i", 0.4121, 0.2261, 0.304], ["O", "2i", -0.0511, 0.282, 0.207], ["O", "2i", 0.3341, 0.045, 0.7141], ["N", "2i", 0.2508, 0.3861, 0.7624], ["S", "2i", 0.3259, 0.3496, 0.5466], ["S", "2i", 0.2103, 0.7756, 0.366]], "relaxed_in": "r²SCAN+rVV10", "starting_structure": "a measured one from the Crystallography Open Database"}, "values": {"filled_shells": {"C 2p": {"electrons_per_atom": 2.7, "centre_eV": -5.24, "lower_mark_eV": -9.5, "upper_mark_eV": -2.0}, "H 1s": {"electrons_per_atom": 0.7, "centre_eV": -5.33, "lower_mark_eV": -10.0, "upper_mark_eV": -2.4}, "O 2p": {"electrons_per_atom": 4.6, "centre_eV": -4.16, "lower_mark_eV": -7.4, "upper_mark_eV": -1.6}, "N 2p": {"electrons_per_atom": 3.1, "centre_eV": -5.39, "lower_mark_eV": -10.4, "upper_mark_eV": -1.4}, "S 3p": {"electrons_per_atom": 3.7, "centre_eV": -4.29, "lower_mark_eV": -8.2, "upper_mark_eV": -1.7}}, "shares_within_0.3_eV_of_the_valence_band_top_percent": {"C 2p": 87, "N 2p": 5, "S 3p": 5, "O 2p": 2, "the rest": 2}, "shares_within_0.3_eV_of_the_conduction_band_bottom_percent": {"C 2p": 62, "S 3p": 19, "O 2p": 15, "N 2p": 1, "the rest": 3}, "shares_of_the_highest_filled_state_percent": {"C 2p": 87, "N 2p": 5, "S 3p": 4, "O 2p": 2, "the rest": 1}, "shares_of_the_lowest_empty_state_percent": {"C 2p": 63, "S 3p": 18, "O 2p": 15, "N 2p": 1, "the rest": 3}}, "ground_state": {"method": "r²SCAN+rVV10", "program": "our DFT code", "energy_above_hull_meV_per_atom": 169, "magnetic_order": "none"}, "notes_on_the_results": {"notes": ["What a shell has below the lowest energy that is counted, as in the 2s bands of N, O and F, is left out, so its count can be short. That limit may run through a band here, so the marks and centres of N 2p may depend on it.", "The remaining notes are on the crystal's structure and ground state.", "The crystal's relaxation moved far from the starting structure.", "Its volume ends 9% smaller than in the measured structure from which it began. The calculation leaves out thermal and zero-point expansion.", "In our tests on crystals of molecules, so narrow a gap in r²SCAN+rVV10 was typically 25 to 40% narrower than HSE06's, which may itself be too narrow."]}, "run_times": {"this_property": ["Our DFT code, r²SCAN+rVV10 single point with density of states (74 atoms, 75 k-points, 363-point k-mesh for the density of states): 4.3 min on 16 vCPUs (AMD EPYC)."]}}